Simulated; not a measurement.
{"formula": "CsNa2BS3", "space_group": "Pmmn", "property": "spin–orbit splittings at the band edges", "method": {"name": "r²SCAN with spin–orbit coupling", "program": "dft", "known_error": "In our tests on 11 semiconductors with no atom heavier than tellurium, r²SCAN's split-off energies were typically 5% under the measured ones (in Carrier and Wei, arXiv:cond-mat/0403409), while its gaps are usually too narrow, and its spin splittings have had only one test against measurement (Sakano et al., arXiv:1205.3005)."}, "notes": ["The bands, and so the gap, were made self-consistent with spin–orbit coupling, with no atom moved.", "The crystal has an inversion, which with time reversal keeps every level twofold, so no band's spins are split.", "Coordinates of k are in the reciprocal axes of the conventional cell.", "The remaining notes are on the crystal's structure and ground state.", "The gap in r²SCAN+rVV10 is typically 20 to 30% too narrow, by our tests."], "structure": {"origin_choice": 2, "cell": {"a": 7.005, "b": 7.283, "c": 6.72}, "sites": [["Cs", "2a", 0.25, 0.25, 0.1111], ["Na", "4e", 0.25, 0.5265, 0.6278], ["B", "2b", 0.25, 0.75, 0.2258], ["S", "2b", 0.25, 0.75, 0.9564], ["S", "4f", 0.5259, 0.25, 0.6324]], "relaxed_in": "r²SCAN+rVV10", "starting_structure": "a calculated one, made by putting other elements into a structure from the Materials Project or the Crystallography Open Database and relaxing it with the learned potential PET-OMat"}, "values": {"r²SCAN_gap_without_the_coupling_eV": 2.8, "r²SCAN_gap_with_the_coupling_eV": 2.8, "valence_top_at": "zone-boundary point k = (0, 0, 0.5)", "conduction_bottom_at": "Γ", "valence_spin_splitting_meV": 0, "valence_spin_splitting_coefficient_α_eV_Å": 0, "conduction_spin_splitting_meV": 0, "conduction_spin_splitting_coefficient_α_eV_Å": 0}, "ground_state": {"method": "r²SCAN+rVV10", "program": "dft", "energy_above_hull_meV_per_atom": 0, "magnetic_order": "none"}, "notes_on_the_results": {"notes": ["Without the coupling, neither edge is a threefold level that lies clear of the other bands, so no split-off energy is given."]}, "run_times": {"this_property": ["r²SCAN single point, 2 runs (14 atoms): 9 s (36 k-points) and 15 s (108 k-points) on 4 vCPUs (Intel Xeon).", "r²SCAN single point with band energies (14 atoms, 36 k-points, bands at 67 k-points): 7 s on 16 vCPUs (AMD EPYC).", "r²SCAN single point with band energies, 3 runs (14 atoms, 36 k-points): from 8 s (bands at 6 k-points) to 13 s (bands at 28 k-points) on 4 vCPUs (Intel Xeon), summing to 33 s.", "r²SCAN+SOC single point with band energies (14 atoms, 36 k-points, with a search for the band edges over many further k-points): 9 s on 16 vCPUs (Intel Xeon).", "Together these used 8.1 vCPU-minutes."]}}